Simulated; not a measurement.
{"formula": "Cs2SBr6", "space_group": "Fm-3m", "property": "effective masses", "method": {"name": "r²SCAN+rVV10 without spin–orbit coupling or phonons, as the bare bands' conductivity masses, averaged over each edge's carriers at 300 K", "program": "The DFT code and BoltzTraP2 26.3.1", "known_error": "In our tests against HSE06 with spin–orbit coupling, r²SCAN's mean masses were 8% off for the electrons of 12 semiconductors and 13% off for the holes of nine, which were mostly too light."}, "notes": ["The distance to the next band is the least at one k-point, among the states within 0.1 eV of the edge.", "Spin–orbit coupling splits a degenerate valence top, and in our tests on nine cubic crystals made the holes' density-of-states mass 1.8 times lighter.", "The remaining notes are on the crystal's structure and ground state.", "The gap of a halide in r²SCAN+rVV10 is typically 25 to 35% too narrow, by our tests."], "caution": "Some of these results are doubtful; see the notes after them.", "values": {"electron_mass_mₑ": 0.41, "electron_density_of_states_mass_mₑ": 1.0, "effective_density_of_conduction_states_at_300_K_per_cm3": 2.6e+19, "conduction_bottom_at": "L", "distance_to_the_next_conduction_band_eV": 1.07, "hole_mass_mₑ": 1.7, "hole_density_of_states_mass_mₑ": 6.2, "effective_density_of_valence_states_at_300_K_per_cm3": 3.8e+20, "valence_top_at": "Γ", "distance_to_the_next_valence_band_eV": 0.0}, "structure": {"cell": {"a": 10.577}, "sites": [["Cs", "8c", 0.25, 0.25, 0.25], ["S", "4a", 0, 0, 0], ["Br", "24e", 0.2375, 0, 0]], "relaxed_in": "r²SCAN+rVV10", "starting_structure": "a calculated one from the Open Quantum Materials Database"}, "ground_state": {"method": "r²SCAN+rVV10", "program": "dft", "energy_above_hull_meV_per_atom": 0, "magnetic_order": "none"}, "notes_on_the_results": {"notes": ["Three bands meet at the valence top, to within 5 meV.", "HSE06 puts the valence top at W, so the holes' masses may differ from these.", "The remaining notes are on the crystal's structure and ground state.", "The crystal's relaxation began in space group I4/m with 9 atoms in the primitive cell, and ended within 0.03 Å of the higher symmetry of space group Fm-3m."]}, "run_times": {"this_property": ["r²SCAN+rVV10 single point with band energies (9 atoms, 3×3×3 k-mesh, bands at 32 k-points): 15 s on 4 vCPUs (Intel Xeon).", "r²SCAN+rVV10 single point with band energies, 5 runs (9 atoms, 3×3×3 k-mesh): from 5 s (bands at 108 k-points) to 40 s (bands at 320 k-points) on 16 vCPUs (Intel Xeon), summing to 77 s.", "BoltzTraP2, band interpolation and Boltzmann transport (9 atoms, 5 bands, 592 irreducible k-points): 15 s on 4 vCPUs (AMD EPYC).", "Together these used 23 vCPU-minutes."]}}